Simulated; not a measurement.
{"formula": "CaPdIn", "space_group": "Pnma", "property": "dilute substitutional solute", "of": {"solute": "Al"}, "method": {"name": "r²SCAN supercell, relaxed in a fixed cell and corrected for its strain", "program": "dft", "known_error": "In pure non-magnetic metals, plain r²SCAN missed 22 measured heats of solution by 0.13 eV on average and up to 0.5, 32 changes of volume by 0.6 Å³ and up to 3.8, with transition metals' the worst, and 18 bindings with a vacancy by 0.07 eV and up to 0.2, and all three heats at saturation were 0.3 to 0.7 eV too high; no compound was checked."}, "notes": ["One atom of Al took the place of one of In or Pd or Ca in a supercell of 48 atoms that repeats every 11.2 Å, and the atoms were relaxed in the fixed cell. Each of three unlike sites was calculated."], "structure": {"cell": {"a": 7.318, "b": 4.395, "c": 8.444}, "sites": [["Ca", "4c", 0.0323, 0.25, 0.1786], ["Pd", "4c", 0.2697, 0.25, 0.8736], ["In", "4c", 0.1469, 0.25, 0.5623]], "relaxed_in": "r²SCAN", "starting_structure": "a calculated one from the Materials Project"}, "values": {"replaces": "In", "heat_of_solution_from_its_element_eV": -0.69, "chemical_potential_of_the_replaced_atom_for_that_heat_from_its_element_eV": -0.78, "heat_of_solution_at_saturation_eV": 0.11, "change_of_volume_Å3_per_solute_atom": -6.8}, "ground_state": {"method": "r²SCAN", "program": "dft", "energy_above_hull_meV_per_atom": 0, "magnetic_order": "none"}, "notes_on_the_results": {"notes": ["Its heat of solution on In is −0.69 eV, counted from fcc Al (space group Fm-3m), so dissolving it gives off heat. That is for the growth of the host that favours the solute most, with a chemical potential, counted from the element at 0 K, of −0.78 eV for In, in equilibrium with solid Ca₂Pd₂In from the Materials Project. The heat would be 0.08 eV on Pd and 0.38 eV on Ca, in the growth that favours each. So those differences needn't be site preferences. The Al prefers the site of In to that of Pd by 0.77 eV where the host is grown poorest in In or Pd, and the site of In to that of Ca by 0.83 eV where it is poorest in Ca. At saturation the heat on In is 0.11 eV, with chemical potentials, counted from the elements at 0 K, of −0.72 eV for Al and −0.70 eV for In, in equilibrium with solid CaIn from the Materials Project, solid Ca₂Pd₂Al from the Materials Project and solid CaPd₃Al₂ from our own calculations. That heat depends on how stable solid CaPd₃Al₂ really is, for which only a predicted structure was used. The higher the heat at saturation, the less dissolves.", "With the Al on In, relaxing moves the nearest atoms: 4 Pd by 0.16 Å inwards on average; 2 In by 0.01 Å inwards. The Al ends 0.07 Å off the site, and as nearest neighbours has 4 Pd at 2.63 Å and 2 In at 3.19 Å. By the cell's stress and the host's bulk modulus, each atom of Al would shrink the crystal by 6.8 Å³, or 30% of a mean atom's volume. This state has no moments, and no run started with one on the solute.", "On Pd the Al would change the volume by +6.7 Å³, and has 4 In at 2.78 to 2.84 Å and 5 Ca at 3.21 Å. On Ca it would change the volume by −13.6 Å³, and has 5 Pd at 2.76 to 2.81 Å and 6 In at 3.33 to 3.52 Å.", "No site between the atoms was calculated. Each cell was relaxed again after the Al had been pushed 0.3 Å off its place, so that no symmetry could hold it. That gained no more than 0.02 eV. A lower form may still have been missed. Zero-point motion and the entropy of vibrations are left out."]}, "run_times": {"this_property": ["Choice of a supercell: 2 s on 16 vCPUs (AMD EPYC).", "r²SCAN single point, 9 runs: from 18 s (12 atoms, 512 k-points) to 3.1 min (48 atoms, 128 k-points) on 16 vCPUs (AMD EPYC), summing to 13 min.", "r²SCAN relaxation in a fixed cell, 9 runs (48 atoms, 16 k-points): from 33 s (3 steps) to 71 s (5 steps) on 16 vCPUs (AMD EPYC), summing to 7.8 min.", "Together these used 5.6 vCPU-hours.", "Its runs, timed or not, include those on the perfect crystal, but not any shared ones behind its elements' energies and its competing phases."]}}